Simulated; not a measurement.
{"formula": "(ClF)(Cl2)2", "space_group": "Cm", "property": "relaxed structure and formation energy", "method": {"name": "r²SCAN+rVV10", "program": "dft", "known_error": "On crystals of molecules or chains in our tests, it missed measured formation enthalpies by 0.07 eV per atom and volumes by 3% on average. Its competing phases and elements may have used any of our builds. Put on one zero, their energies agreed within 0.13 meV per atom in nine of ten, but about one magnetic run in fifty ended in another state."}, "notes": ["A learned potential took the relaxation's first steps, and DFT finished it. No distortion of lower symmetry was looked for, except any that an order of spins or orbitals brings, so the crystal may be unstable against one.", "The hull is built from a list of measured and predicted phases of these elements, in the same method. Most of those were relaxed by a learned potential and then loosely by DFT, which in a few left the potential's cell as it was.", "The cohesive energy is relative to free atoms, and not to free molecules.", "A label such as Cl1 counts that element's sites, in the structure's order.", "The formation energy is relative to Cl₂ molecules and F₂ molecules.", "Our list of phases has no other structure of this formula, so none was compared.", "In a crystal of molecules, the gap in r²SCAN+rVV10 was typically 35 to 45% narrower than by G₀W₀ in our tests."], "values": {"formation_energy_eV_per_atom": -0.274, "energy_above_hull_meV_per_atom": 50, "cohesive_energy_eV_per_atom": 1.51, "band_gap_eV": 2.66, "gap_is_direct": false, "least_direct_gap_eV": 2.84, "density_g_per_cm3": 2.09, "volume_Å3_per_atom": 26.0, "magnetic_order": "none", "dimensions_of_bonding": 0, "is_polar": true, "nearest_neighbours_Å": {"Cl–F": 1.68, "Cl–Cl": 2.0}, "neighbours": {"Cl1": "1 F at 1.68 Å", "Cl2": "1 Cl at 2.00 Å", "Cl3": "1 Cl at 2.00 Å", "Cl4": "1 Cl at 2.04 Å", "Cl5": "1 Cl at 2.04 Å", "F": "1 Cl at 1.68 Å"}, "lowest_mixture_of_other_formulas": [{"formula": "Cl2", "space_group": "Cmce", "share_of_atoms": 0.778, "formation_energy_eV_per_atom": -0.207, "structure_is_from": "the Materials Project"}, {"formula": "ClF3", "space_group": "Pnma", "share_of_atoms": 0.222, "formation_energy_eV_per_atom": -0.734, "structure_is_from": "the Materials Project"}], "energy_above_that_mixture_meV_per_atom": 50}, "structure": {"cell": {"a": 5.692, "b": 6.673, "c": 8.481, "beta": 104.45}, "sites": [["Cl", "2a", 0, 0, 0], ["Cl", "2a", 0.0063, 0, 0.4862], ["Cl", "2a", 0.2955, 0, 0.6773], ["Cl", "2a", 0.3388, 0, 0.2706], ["Cl", "2a", 0.6218, 0, 0.1628], ["F", "2a", 0.7916, 0, 0.8204]], "relaxed_in": "r²SCAN+rVV10", "before_relaxation": {"source": "a calculated one from the Alexandria database", "space_group": "Cm", "cell": {"a": 5.83, "b": 7.609, "c": 8.988, "beta": 105.12}, "sites": [["Cl", "2a", 0, 0, 0], ["Cl", "2a", 0.0212, 0, 0.4627], ["Cl", "2a", 0.2953, 0, 0.651], ["Cl", "2a", 0.3396, 0, 0.251], ["Cl", "2a", 0.6229, 0, 0.1554], ["F", "2a", 0.7883, 0, 0.8281]]}}, "notes_on_the_results": {"notes": ["The strongest bonds, judged by their lengths, form separate ClF and Cl₂ groups, and the shortest contact between those is Cl–Cl at 2.60 Å.", "No moments survive from a start with parallel spins.", "The band gap is indirect, from a point near k = (0.76, 0, 0.03) to the zone-boundary point k = (0, 0, 0.5). The least direct gap lies at a point near k = (0.62, 0, 0.13). Here k is in the reciprocal axes of the conventional cell."]}, "run_times": {"relaxation_and_ground_state": ["The learned potential PET-MAD, first guess at the structure, which DFT may not use (6 atoms): 18 s on 4 vCPUs (AMD EPYC).", "r²SCAN+rVV10 single point (6 atoms, 48 k-points, spin-polarised): 14 s on 4 vCPUs (Intel Xeon).", "r²SCAN+rVV10 relaxation (6 atoms, 48 k-points, 11 steps): 28 s on 4 vCPUs (Intel Xeon).", "r²SCAN+rVV10 relaxation (6 atoms, 294 k-points, 2 steps): 15 s on 16 vCPUs (Intel Xeon).", "r²SCAN+rVV10 single point with band energies, 2 runs (6 atoms, 60 k-points): 8 s (bands at 27 k-points) and 20 s (bands at 119 k-points) on 4 vCPUs (Intel Xeon).", "Together these used 9.9 vCPU-minutes."]}}